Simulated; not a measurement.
{"formula": "CaLa5Ga6", "space_group": "Cmmm", "property": "plasma frequency and Fermi velocity", "method": {"name": "r²SCAN", "program": "The DFT code and BoltzTraP2 26.3.1", "known_error": "In our tests on 28 metals, its plasma frequencies missed the measured ones by 13% in the median and were mostly too high, most of all in the magnets Fe and FeSn, at 1.7 and 2.6 times the measured."}, "notes": ["BoltzTraP2 interpolated the bands from 5484 irreducible k-points. The sums over the Fermi surface are at 300 K, without spin–orbit coupling. The plasma frequency is Drude's, unscreened. All electrons are taken to have one mean free path λ, which isn't calculated. Correlations that make electrons heavier are left out."], "values": {"plasma_frequency_eV": 3.36, "rms_fermi_velocity_1e5_m_per_s": 4.74, "resistivity_times_mean_free_path_1e-16_ohm_m2": 23.9, "lowest_plasma_frequency_eV": 3.15, "highest_plasma_frequency_eV": 3.48, "resistivity_times_mean_free_path_along_best_axis_1e-16_ohm_m2": 21.0, "resistivity_times_mean_free_path_along_worst_axis_1e-16_ohm_m2": 29.1}, "structure": {"cell": {"a": 5.29, "b": 15.918, "c": 7.535}, "sites": [["Ca", "2a", 0, 0, 0], ["La", "2d", 0, 0, 0.5], ["La", "4i", 0, 0.3387, 0], ["La", "4j", 0, 0.3292, 0.5], ["Ga", "4l", 0, 0.5, 0.2505], ["Ga", "8n", 0, 0.1634, 0.2425]], "relaxed_in": "r²SCAN", "starting_structure": "a calculated one from the Alexandria database"}, "ground_state": {"method": "r²SCAN", "program": "dft", "energy_above_hull_meV_per_atom": 77, "magnetic_order": "none"}, "notes_on_the_results": {"notes": ["The plasma frequency is 3.48 eV along a, 3.43 along c and 3.15 along b, with a root mean square of 3.36. On their own k-mesh, these sums have 0.51 states per eV and atom at the Fermi level.", "The resistivity times λ is 21.0 × 10⁻¹⁶ Ω m² along a, 23.0 along c and 29.1 along b, with a harmonic mean of 23.9."]}, "run_times": {"this_property": ["r²SCAN single point with band energies, 13 runs (12 atoms, 144 k-points): from 15 s (bands at 50 k-points) to 1.9 min (bands at 2,049 k-points) on 16 vCPUs (AMD EPYC), summing to 11 min.", "BoltzTraP2, band interpolation and Boltzmann transport, 5 runs (12 atoms, 9 bands): from 2 s (50 irreducible k-points) to 19 s (2,049 irreducible k-points) on 4 vCPUs (AMD EPYC), summing to 35 s.", "BoltzTraP2, band interpolation and Boltzmann transport (12 atoms, 9 bands, 5,484 irreducible k-points): 88 s on 32 vCPUs (Intel Xeon).", "Together these used 3.7 vCPU-hours."]}}